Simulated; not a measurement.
{"formula": "Co4Pt3", "space_group": "I4/mmm", "property": "electric field gradients and quadrupole couplings", "method": {"name": "r²SCAN", "program": "dft", "known_error": "These runs use the DFT code's usual PAW data, as the ground state did."}, "notes": ["The gradients are for atoms at rest. Vzz is the tensor's principal value of largest size. A coupling is the size of eQVzz/h, for the isotope's tabulated quadrupole moment Q (Stone, IAEA, INDC(NDS)-0833, 2021). A site's number counts its element's sites in the structure's order.", "Spin–orbit coupling is left out, which can move the gradients at and beside Pt. In our tests it moved some heavy elements' by next to nothing, and Bi's in Bi₂Se₃ by over half.", "The gradients are those of the magnetic state, whose order, uneven filling of the orbitals or slight distortion can give a site a gradient or an asymmetry that the structure's symmetry forbids. Where it makes a site's atoms differ, the largest is given. An NQR line leaves out the hyperfine field of that order, which would split it.", "The remaining notes are on the crystal's structure and ground state.", "r²SCAN puts the magnetic metals Cr, Fe and Co too low in energy beside many of their compounds, so one that has been made can seem unstable, most of all where that element is among its competing phases.", "r²SCAN can give a metal moments that are too large, or that the real one lacks, and can choose the wrong order."], "caution": "Some of these results are doubtful; see the notes after them.", "structure": {"cell": {"a": 2.675, "c": 25.184}, "sites": [["Co", "4e", 0, 0, 0.1354], ["Co", "4e", 0, 0, 0.4263], ["Pt", "2a", 0, 0, 0], ["Pt", "4e", 0, 0, 0.2924]], "relaxed_in": "r²SCAN", "starting_structure": "a calculated one from the Alexandria database"}, "values": {"sites": {"Co1": {"Vzz_1e21_V_per_m2": 1.19, "asymmetry": 0.0, "isotope": "59Co", "quadrupole_coupling_size_MHz": 12.1, "highest_NQR_line_MHz": 2.59}, "Co2": {"Vzz_1e21_V_per_m2": 2.12, "asymmetry": 0.0, "isotope": "59Co", "quadrupole_coupling_size_MHz": 21.5, "highest_NQR_line_MHz": 4.61}, "Pt1": {"Vzz_1e21_V_per_m2": 10.3, "asymmetry": 0.0, "Vzz_axis": "along c"}, "Pt2": {"Vzz_1e21_V_per_m2": 6.35, "asymmetry": 0.0, "Vzz_axis": "along c"}}}, "ground_state": {"method": "r²SCAN", "program": "dft", "energy_above_hull_meV_per_atom": 71, "magnetic_order": "ferromagnetic"}, "notes_on_the_results": {"notes": ["By Löwdin's projections in the DFT code, Pt1's d orbitals hold 9.04 electrons, and dxy + dx²−y² − (dxz + dyz)/2 − dz² is −0.06, with z along the axis of Vzz; Pt2's d orbitals hold 9.01 electrons, and dxy + dx²−y² − (dxz + dyz)/2 − dz² is −0.06, with z along the axis of Vzz. These counts move charge from anions to cations, so they compare only between sites with like neighbours, and to about 0.03 electron. A positive imbalance makes Vzz more positive, but uneven p orbitals, which aren't counted, often outweigh it.", "The gradient at Pt1 and Pt2 is what is left of large parts that cancel.", "At Co1 and Co2, a coarser mesh of k-points may change the gradient by up to a quarter, or by 0.04 × 10²¹ V/m² where it is small.", "We haven't compared a gradient at Pt1 and Pt2 with measurement, so the known error doesn't cover it."]}, "run_times": {"this_property": ["r²SCAN single point with electric field gradients (7 atoms, 4,608 k-points, spin-polarised): 2.0 min on 16 vCPUs (Intel Xeon).", "r²SCAN single point with electric field gradients on a coarser k-mesh as a check (7 atoms, 2,187 k-points, spin-polarised): 3.1 min on 4 vCPUs (Intel Xeon).", "r²SCAN single point (7 atoms, 968 k-points, spin-polarised): 1.9 min on 4 vCPUs (AMD EPYC).", "Together these used 52 vCPU-minutes."]}}